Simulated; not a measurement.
{"formula": "CaMg2Cu9", "space_group": "P6_3/mmc", "property": "Bader charges", "method": {"name": "r²SCAN, with Bader's analysis of the density", "program": "our DFT code", "known_error": "In our tests on over 100 crystals, our DFT code's and VASP's mean charges of an element differed by 0.01 e in the median, and by about 0.3 e at most, in perchlorates, where our DFT code's match a calculation with all the electrons."}, "notes": ["Sites are numbered by element in the order of the structure's list, and are given only where an element's atoms differ by 0.05 e or more.", "A Bader charge is not an oxidation state: in a salt it's usually smaller, and in an alloy it also counts how the atoms share the space.", "Our own script averages the atoms' charges, and gives any maximum of the density on a bond between two like atoms of a non-metal or metalloid to those atoms.", "Electrons between the atoms, as in an electride, count as an atom's unless the density has a maximum there."], "structure": {"cell": {"a": 4.989, "c": 15.966}, "sites": [["Ca", "2c", "1/3", "2/3", 0.25], ["Mg", "4f", "1/3", "2/3", 0.0325], ["Cu", "2a", 0, 0, 0], ["Cu", "2b", 0, 0, 0.25], ["Cu", "2d", "1/3", "2/3", 0.75], ["Cu", "12k", 0.1681, 0.3362, 0.623]], "relaxed_in": "r²SCAN", "starting_structure": "a calculated one from the Open Quantum Materials Database"}, "values": {"mean_charges_e": {"Ca": 1.38, "Mg": 1.55, "Cu": -0.5}, "charges_of_unlike_sites_e": {"Cu1": -0.71, "Cu2": -0.27, "Cu3": -0.28, "Cu4": -0.53}, "mean_basin_volumes_Å3": {"Ca": 12.8, "Mg": 6.4, "Cu": 16.3}}, "ground_state": {"method": "r²SCAN", "program": "our DFT code", "energy_above_hull_meV_per_atom": 0, "magnetic_order": "none"}, "run_times": {"this_property": ["Our DFT code, r²SCAN single point with Bader charges (24 atoms, 400 k-points): 29 s on 16 vCPUs (Intel Xeon)."]}}